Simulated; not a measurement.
{"step": "CF3C(O)2CHC(O)O* → CF3C(O)O* + CHC(O)O*", "face": "Cu(111)", "about": "Part of a network of reactions for the thermal atomic layer deposition of Cu on itself. The slab was cut from the crystal at rev-vdW-DF2's lattice (a = 3.608 Å), and is 6.2 Å thick, with its lowest 50% of atoms held. In rev-vdW-DF2's tests of this slab with Cl, CO and an adatom, a finer k-mesh than the energies' moved an energy of adsorption by up to 0.02 eV (1.4%), a wider cell (where the site was the same) by 0.03 eV (2.2%), and more held layers by 0.04 eV (3.0%), where the percentages are of those energies' mean size.", "method": "Plane-wave PAW DFT in our DFT code. rev-vdW-DF2 made the structures and vibrations, from starts that learned potentials proposed, and r²SCAN+rVV10, optB88-vdW and RPBE are single points on those structures. optB88-vdW is close kin to rev-vdW-DF2, so their agreement shows little, and RPBE has no dispersion, so it binds large fragments too weakly. A star marks what is adsorbed. Each fragment is alone in its cell on a clean face, where a film that grows is crowded and rough. Energies are electronic, with no zero-point energy unless they say so. The slab is Cu100, with its lowest 50 atoms held, in a cell of 1.41 nm² by 25 Å, with a dipole correction. Its k-mesh is 2×2 shifted for structures and 3×3 shifted for energies, which are extrapolated from a Gaussian smearing of 0.2 eV. Each energy had a search for lower electronic states. rev-vdW-DF2's also tested for a magnet, and the other methods have spin only where it found one. Wavenumbers are with the slab held still, so by the reduced mass the stretch of a bond to one of its atoms is too low, by up to about half where that atom is much the lighter. Reactants and products are each at their lowest found, and apart, from runs that aren't among those timed here. Atoms count as bonded within 1.22 times the sum of their covalent radii plus 0.1 Å, and hollows of different stacking aren't told apart.", "search": "The learned potential PET-MAD began 18 scans and 40 guesses with the bonds half made, and refined the lowest, which it also tried at 24 other places. Another learned potential climbed from 32 copies of the lowest tops. DFT tried 4 of the lowest paths, and a lower one may exist. Moves between sites and conformers are taken to be faster than the step. One calculator jumped between all these structures, which is the likely cause of any warning on its trajectory's energy.", "known_errors": ["Against 15 barriers of small molecules on Ru, Rh, Ir and NiAl, derived from measurements (three are those of functionals that match molecular beams, one of them RPBE), the mean absolute error was 0.41 eV (46% of the mean size) in rev-vdW-DF2, 0.50 (55%) in r²SCAN+rVV10, 0.35 (39%) in optB88-vdW and 0.16 (18%) in RPBE. On average rev-vdW-DF2 put the 7 from the gas 0.56 eV (77%) too low, the 5 splittings on the surface 0.29 eV (31%) too low and the 3 recombinations 0.28 eV (22%) too high. In rev-vdW-DF2, 29 differences between them of over 0.2 eV (0.87 on average) were 58% off, and 86% had the right sign. So rev-vdW-DF2 missed our pass mark (0.2 eV and 25%, with differences under 50% off and 85% right in sign). RPBE met it. Trends between faces are barely tested. No measured case had a halogen, a precursor or a large ligand, or was on Mo or a silicide.", "A random 162 steps were searched again on PET-MAD alone, about three times as hard and from another seed. In rev-vdW-DF2 its top was over 0.1 eV lower (about 14% of a typical barrier) in 24, and that much higher in 11. Only 10 of the lower ones were converged saddles that lead to the products, and those were at most 0.5 eV lower.", "As a test of the program alone, VASP made r²SCAN+rVV10 single points on the same structures for 1099 steps of smaller fragments without spin. Its barriers differed from our DFT code's by a mean 0.004 eV (0.6% of their mean size), and by at most 0.03."], "outcome": "The top is a saddle that was converged on DFT's forces, with a negative curvature along its mode. DFT relaxations from its two sides gave the structures before and after it. Those could stop at 0.05 eV/Å, so either may be a shelf and no true minimum.", "top_above_the_reactants_eV": {"rev-vdW-DF2": 0.68, "r²SCAN+rVV10": 0.78, "optB88-vdW": 0.69, "RPBE": 0.48, "range": "0.30 eV, 46% of their mean size (0.10 eV without RPBE)"}, "reaction_energy_eV": {"rev-vdW-DF2": -0.36, "r²SCAN+rVV10": -0.2, "optB88-vdW": -0.34, "RPBE": -1.03, "range": "0.83 eV, 172% of their mean size (0.16 eV without RPBE)", "signs": "agree"}, "rates": {"about": "By transition-state theory, at kT/h over the highest in free energy of the top and the two sides, with no tunnelling, diffusion or count of equivalent paths. Where two fragments meet, a constant is per site, and is to be multiplied by both coverages. The adsorbate's atoms vibrate harmonically on a rigid slab, with imaginary modes and those under 50 cm⁻¹ raised to that, which understates the entropy of what is loosely bound.", "°C": [200, 300, 400], "forward": {"rev-vdW-DF2_zero_point_change_to_the_top_eV": -0.07, "rev-vdW-DF2_prefactor_over_the_top_at_300_°C_per_s": "3.5e+13", "log10_rate_constant_per_s": {"rev-vdW-DF2": [7.1, 8.3, 9.1], "r²SCAN+rVV10": [6.0, 7.4, 8.4], "optB88-vdW": [6.9, 8.1, 9.0], "RPBE": [9.1, 10.0, 10.6], "range": [3.1, 2.6, 2.2], "range_without_RPBE": [1.1, 0.9, 0.7]}}, "backward": {"rev-vdW-DF2_zero_point_change_to_the_top_eV": -0.03, "rev-vdW-DF2_prefactor_over_the_top_at_300_°C_per_s": "4.3e+11", "log10_rate_constant_per_s": {"rev-vdW-DF2": [0.9, 2.8, 4.1], "r²SCAN+rVV10": [1.5, 3.3, 4.5], "optB88-vdW": [1.0, 2.8, 4.1], "RPBE": [-4.2, -1.4, 0.5], "range": [5.7, 4.7, 4.0], "range_without_RPBE": [0.6, 0.5, 0.4]}}}, "in_rev-vdW-DF2": {"apart": {"CF3C(O)2CHC(O)O*": "O to 1 Cu (×2); C to 1 Cu (×2); O to 2 Cu (×2)", "CHC(O)O*": "C to 3 Cu; O to 2 Cu", "CF3C(O)O*": "O to 1 Cu (×2)"}, "along_the_path": {"before": {"eV_against_the_top_on_the_structures_mesh": -0.51, "parting_C4–C6_Å": 1.56, "bonded": "C to 1 Cu (×2); O to 2 Cu (×3); C to 2 Cu"}, "top": {"eV_against_the_top_on_the_structures_mesh": 0.0, "parting_C4–C6_Å": 2.1, "bonded": "C to 1 Cu; O to 2 Cu (×2); C to 2 Cu; O to 1 Cu"}, "after": {"eV_against_the_top_on_the_structures_mesh": -1.05, "parting_C4–C6_Å": 3.76, "bonded": "O to 3 Cu; C to 3 Cu; O to 1 Cu (×2)"}}, "at_the_top": {"bonds_to_the_slab_Å": {"C2–Cu(s)": [2.36], "O3–Cu(s)": [1.97, 2.06], "C4–Cu(s)": [2.06, 2.15], "O7–Cu(s)": [1.98], "O8–Cu(s)": [2.0, 2.18]}, "own_bonds_Å": {"O1–C2": 1.22, "C2–O3": 1.39, "C2–C4": 1.5, "C6–O7": 1.3, "C6–O8": 1.36, "C6–C9": 1.56, "C9–F10": 1.34, "C9–F11": 1.35, "C9–F12": 1.35}, "bader_charge_e": -2.0, "bader_charges_e": {"O1": -1.09, "C2": 1.43, "O3": -1.05, "C4": -0.41, "C6": 1.32, "O7": -1.1, "O8": -1.08, "C9": 1.8, "F10": -0.62, "F11": -0.63, "F12": -0.61}, "work_function_eV": {"clean": 5.04, "with_it": 6.02}, "d_band_centre_of_the_bonded_atoms_when_clean_eV": -2.45, "largest_move_of_a_slab_atom_Å": 0.14, "wavenumbers_cm-1": "344i 46 50 63 72 110 123 153 169 215 235 277 288 306 319 449 465 502 568 593 608 633 670 692 765 813 874 969 1008 1090 1107 1140 1176 1269 1630 2966", "structure_Å": "O1 0.00 0.00 3.18; C2 0.55 0.45 2.19; O3 1.51 -0.28 1.52; C4 0.26 1.81 1.61; H5 -0.56 2.28 2.18; C6 1.76 3.18 2.15; O7 2.92 2.65 1.89; O8 1.37 4.32 1.53; C9 1.47 3.28 3.68; F10 1.74 2.13 4.32; F11 0.19 3.64 3.94; F12 2.27 4.24 4.19; Cu(s) -0.24 0.52 -0.03; Cu(s) 2.52 0.48 0.02; Cu(s) 1.14 -1.74 0.11; Cu(s) 1.08 2.62 -0.09; Cu(s) 3.73 2.73 0.10; Cu(s) -0.15 4.91 0.08; Cu(s) 2.48 4.98 0.01"}}, "notes": ["Whatever has over nine atoms other than H is in a wider cell than the rest. Each energy is taken against its own cell's clean slab."], "run_times": ["a search for a fragment's poses with the learned potential PET-MAD (112 atoms): 1,141 s on 16 vCPUs (AMD EPYC).", "a search for a step's saddles with the learned potential PET-MAD (112 atoms): 770 s on 16 vCPUs (AMD EPYC).", "rev-vdW-DF2 search for a saddle and its ends in our DFT code, with the learned potential PET-MAD choosing the steps, 2 runs (112 atoms): 1,319 to 2,280 s each on 16 vCPUs (AMD EPYC, Intel Xeon).", "rev-vdW-DF2 relaxation of a slab in our DFT code (100 atoms): 52 s on 16 vCPUs (AMD EPYC).", "rev-vdW-DF2 single point on a slab in our DFT code, with a search for lower electronic states, 3 runs (100 to 112 atoms): 39 to 844 s each on 16 vCPUs (AMD EPYC, Intel Xeon).", "r²SCAN+rVV10 single point on a slab in our DFT code, with a search for lower electronic states, 2 runs (100 to 112 atoms): 264 to 526 s each on 16 vCPUs (AMD EPYC, Intel Xeon).", "optB88-vdW single point on a slab in our DFT code, with a search for lower electronic states, 2 runs (100 to 112 atoms): 155 to 194 s each on 16 vCPUs (Intel Xeon).", "RPBE single point on a slab in our DFT code, with a search for lower electronic states, 2 runs (100 to 112 atoms): 90 to 118 s each on 16 vCPUs (AMD EPYC, Intel Xeon).", "searches for saddles and their ends with a learned potential, and not DFT (112 atoms): 25 s on one shared H100.", "rev-vdW-DF2 force constants of an adsorbate by finite differences in our DFT code, 2 runs (112 atoms): 2,099 to 3,425 s each on 16 vCPUs (Intel Xeon)."]}